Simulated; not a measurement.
{"property": "core-level binding energies and their shifts (XPS)", "surface": "bare Ru(0001)", "species": "TaF5 (tantalum pentafluoride), adsorbed whole. Its Ta is bonded to 1 Ru of the surface; 3 of its F are each bonded to 1 Ru of the surface.", "structure_from": "r²SCAN+rVV10 in our DFT code relaxed it, after a search with a learned potential. It's the lowest structure found in which the adsorbate stays whole, and its reactions, which may lead lower, weren't searched for. In that functional it lies at -1.39 eV from the clean slab and the free adsorbate.", "series": ["Core levels after adsorption of compounds of Ta on bare Ru(0001), changing the ligands", "Core levels after adsorption of TaF5 on the close-packed faces of bare metals, changing the metal", "Core levels after adsorption of TaF5 on the metals, nitrides and oxides that meet in selective deposition, changing the surface", "Core levels after adsorption of TaF5 on Ru(0001), changing how the surface is ended"], "slab": "The slab was cut from the bulk crystal, with 4 atomic layers. The lowest 2 are held at the bulk's places. Here its cell has 64 Ru, Ta and 5 F in all, on 1.01 nm², which makes 0.99 of the added species per nm².", "definition": "A binding energy is the energy that takes one electron out of that atom's core shell, with the other electrons relaxed and the nuclei held, as in the main line of an X-ray photoelectron spectrum (XPS). It counts from the Fermi level. For a shift from a gas, the clean face's work function is added. A shift is this line less the other, so that a positive one is a higher binding energy. Its initial-state part is the change in the depth of the shell's Kohn–Sham level without a hole, and its final-state part is the rest, which is negative where the hole is better screened. Satellites, multiplets and vibrations are left out.", "method": "Plane-wave PAW DFT in VASP 6.6.1, in r²SCAN, RPBE and PBEsol, all on that one structure, with a cutoff of 450 eV, real-space projectors, Gaussian smearing of 0.15 eV, a shifted 3×3 mesh, and the Coulomb kernel cut off across the vacuum. The PAW files are Ru, Ta_pv and F. Each energy is the difference of two self-consistent total energies, with and without the hole (ΔSCF). The hole is spherical and has no spin, and the rest of the core is frozen. The runs have no spin. The electron goes to the Fermi level. Our own classical correction, for a charge and its mirror image with the calculated dipole, takes out the repulsion of the hole's periodic images. Charges are Bader's, from critic2, and count the hole's own. They're only a rough guide to a shift, since a hole makes its atom's basin swell, and the border between two atoms of one element moves easily. So a species' gain of Bader electrons overstates what the hole draws from the slab, most of all where its atom is bonded to the surface. A bond here is a distance within about 0.4 Å of the sum of two covalent radii.", "scale": "The calculation gives only differences, so each functional is made to match one measured line of each element, which no shift depends on: Ta 4f7/2 at 21.6 eV from the Fermi level in tantalum (as given by the X-Ray Data Booklet); F 1s at 694.31 eV in HF gas (as given by Beach, 1985); Ru 3d5/2 at 280 eV from the Fermi level in ruthenium (as given by the X-Ray Data Booklet).", "known_errors": "Our lab check was on faces of metals, clean and with atoms or small molecules. r²SCAN missed 19 measured shifts of the substrate's own top atoms by 0.07 eV on average, or 20% of their mean size (RPBE by 0.06 eV and PBEsol by 0.06 eV), and by 0.1 at most, and had the right sign in 15 of the 15 of 0.2 eV or more. It missed 34 binding energies by 0.20 eV on average, or 0.05% (RPBE by 0.26 eV and PBEsol by 0.27 eV), and by 0.7 at most. In a change of those from one species or surface to another it missed by 0.29 eV, or 23% of the changes' mean size. That met our own marks. It had no case like this one, with such a species on this sort of substrate, so these values' errors may be larger. A transition metal's own line in a compound is less sure: r²SCAN missed 6 measured shifts of Ti, Cr, Fe and Co between gases by 0.45 eV on average, or 18% (HSE06 by 0.30 eV). The scale of Ta is set in a metallic crystal, and carries over to other materials less well. On such scales r²SCAN's binding energies of gases were off from measurements by -0.1 to +0.1 eV for Sn, -1.2 to -0.3 eV for Ti, -1.1 to -0.3 eV for Cr, +0.3 to +0.4 eV for Fe and +0.2 to +0.9 eV for Co (at most 0.3%), and no other element was tested. A distance between such a line and another element's has that error too, and shifts between like compounds should be surer. On the molecules by which we chose the PAW files, r²SCAN's shifts differed on average from those of all-electron PySCF, whose whole core relaxes, by 0.19 eV for Ta (6%; 3 molecules; 0.07 eV in the final-state part alone), 0.03 eV for F (3%; 8 molecules; 0.01 eV in the final-state part alone) and 0.34 eV for Ru (5%; 3 molecules; 0.07 eV in the final-state part alone). In tests on Al, Cu or Ru, a line moved by 0.02 eV on average and 0.07 at most with the holes twice as far apart, at the same coverage (6 holes, in PBEsol); by 0.01 eV on average and 0.02 at most with a finer k-mesh (6 holes, in PBEsol); by 0.04 eV on average and 0.14 at most with a cutoff of 600 eV and exact projectors (6 holes, in r²SCAN). At the top of a tall species the holes' distance moved one by 0.11 eV. No thicker slab of a metal was tested. No shift of a surface species from a free molecule was checked against measurements, and such a one also has the error of the face's vacuum level. The lines are for this coverage, and include the field of the species in the other cells. In three PBEsol tests outside metals, a quarter of the coverage moved a line by 0.14 to 0.37 eV, or 14 to 27% of the species' change to the vacuum level. A line also depends on its structure: bonds 0.02 Å shorter moved one molecule's Hf 4f by 0.22 eV.", "substrate": {"about": "Its own lines are of a hole in a supercell of 96 atoms of the bulk crystal, at the slab's calculated lattice. The scales' crystals have lattices of their own, so even a pure metal's line can differ a little from the one that sets its scale.", "binding_energy_eV": {"Ru 3d5/2": {"r²SCAN": 279.99, "RPBE": 280.0, "PBEsol": 279.99}}, "clean_face's_work_function_eV": {"r²SCAN": 5.05, "RPBE": 4.87, "PBEsol": 5.17}, "work_function_with_the_species_in_r²SCAN_eV": 5.81}, "lines": [{"line": "Ta 4f7/2", "atom": "Ta1", "which_is": "Ta in TaF5, bonded to 5 F, and to Ru of the surface", "atoms_like_it_with_itself": 1, "bond_lengths_ang": {"F": [1.87, 1.88, 1.93, 2.0, 2.0], "surface Ru": [2.69]}, "height_over_the_clean_face's_outermost_heavy_atom_ang": 2.5, "binding_energy_eV": {"r²SCAN": 25.76, "RPBE": 25.47, "PBEsol": 25.37}, "shifts": [{"from": "free TaF5's Ta bonded to 5 F", "eV": {"r²SCAN": -5.17, "RPBE": -4.99, "PBEsol": -4.79}, "initial-state_part_in_r²SCAN_eV": -1.08, "final-state_part_in_r²SCAN_eV": -4.09}], "in_r²SCAN": {"bader_charge_without_and_with_the_hole_e": [2.8, 2.42], "species'_gain_of_bader_electrons_with_the_hole": 1.11, "correction_for_the_hole's_images_already_included_eV": 0.0}}, {"line": "F 1s", "atom": "F2", "which_is": "F in TaF5, bonded to Ta, and to Ru of the surface", "atoms_like_it_with_itself": 3, "bond_lengths_ang": {"Ta": [2.0], "surface Ru": [2.15]}, "height_over_the_clean_face's_outermost_heavy_atom_ang": 2.1, "binding_energy_eV": {"r²SCAN": 684.44, "RPBE": 684.37, "PBEsol": 684.45}, "shifts": [{"from": "free TaF5's F bonded to Ta (the mean of 5 such atoms, at 693.10 eV in r²SCAN, which lie from 692.56 to 693.46)", "eV": {"r²SCAN": -3.62, "RPBE": -3.65, "PBEsol": -3.46}, "initial-state_part_in_r²SCAN_eV": -0.56, "final-state_part_in_r²SCAN_eV": -3.06}], "in_r²SCAN": {"bader_charge_without_and_with_the_hole_e": [-0.68, -0.03], "species'_gain_of_bader_electrons_with_the_hole": 0.53, "range_of_the_like_atoms'_initial-state_shifts_from_this_one_eV": [-0.21, 0.13], "correction_for_the_hole's_images_already_included_eV": -0.01}}, {"line": "F 1s", "atom": "F3", "which_is": "F in TaF5, bonded to Ta", "atoms_like_it_with_itself": 1, "bond_lengths_ang": {"Ta": [1.88]}, "height_over_the_clean_face's_outermost_heavy_atom_ang": 4.2, "doubt": "The hole draws much of an electron from the slab, although it lies over 4 Å above the surface. That state may be weak in a spectrum, whose main line would then lie higher.", "binding_energy_eV": {"r²SCAN": 684.01, "RPBE": 684.04, "PBEsol": 684.06}, "shifts": [{"from": "free TaF5's F bonded to Ta (the mean of 5 such atoms, at 693.10 eV in r²SCAN, which lie from 692.56 to 693.46)", "eV": {"r²SCAN": -4.04, "RPBE": -3.97, "PBEsol": -3.85}, "initial-state_part_in_r²SCAN_eV": -1.44, "final-state_part_in_r²SCAN_eV": -2.6}], "in_r²SCAN": {"bader_charge_without_and_with_the_hole_e": [-0.61, 0.03], "species'_gain_of_bader_electrons_with_the_hole": 0.75, "correction_for_the_hole's_images_already_included_eV": -0.16}}, {"line": "F 1s", "atom": "F4", "which_is": "F in TaF5, bonded to Ta", "atoms_like_it_with_itself": 1, "bond_lengths_ang": {"Ta": [1.87]}, "height_over_the_clean_face's_outermost_heavy_atom_ang": 3.1, "binding_energy_eV": {"r²SCAN": 684.33, "RPBE": 684.34, "PBEsol": 684.35}, "shifts": [{"from": "free TaF5's F bonded to Ta (the mean of 5 such atoms, at 693.10 eV in r²SCAN, which lie from 692.56 to 693.46)", "eV": {"r²SCAN": -3.72, "RPBE": -3.68, "PBEsol": -3.56}, "initial-state_part_in_r²SCAN_eV": -1.0, "final-state_part_in_r²SCAN_eV": -2.72}], "in_r²SCAN": {"bader_charge_without_and_with_the_hole_e": [-0.65, 0.02], "species'_gain_of_bader_electrons_with_the_hole": 0.61, "correction_for_the_hole's_images_already_included_eV": -0.06}}, {"line": "Ru 3d5/2", "atom": "Ru5", "which_is": "surface Ru bonded to 9 Ru, and to F of the species", "atoms_like_it_with_itself": 3, "bond_lengths_ang": {"Ru": "2.59 to 2.74", "species F": [2.23]}, "height_over_the_clean_face's_outermost_heavy_atom_ang": 0.0, "binding_energy_eV": {"r²SCAN": 279.8, "RPBE": 279.8, "PBEsol": 279.83}, "shifts": [{"from": "the substrate's own line", "eV": {"r²SCAN": -0.19, "RPBE": -0.2, "PBEsol": -0.16}, "initial-state_part_in_r²SCAN_eV": -0.12, "final-state_part_in_r²SCAN_eV": -0.07}], "in_r²SCAN": {"bader_charge_without_and_with_the_hole_e": [0.15, -0.13], "range_of_the_like_atoms'_initial-state_shifts_from_this_one_eV": [-0.04, 0.01], "correction_for_the_hole's_images_already_included_eV": 0.0}}, {"line": "Ru 3d5/2", "atom": "Ru6", "which_is": "surface Ru bonded to 9 Ru, and to Ta of the species", "atoms_like_it_with_itself": 1, "bond_lengths_ang": {"Ru": "2.57 to 2.78", "species Ta": [2.69]}, "height_over_the_clean_face's_outermost_heavy_atom_ang": 0.0, "binding_energy_eV": {"r²SCAN": 279.48, "RPBE": 279.5, "PBEsol": 279.5}, "shifts": [{"from": "the substrate's own line", "eV": {"r²SCAN": -0.51, "RPBE": -0.5, "PBEsol": -0.49}, "initial-state_part_in_r²SCAN_eV": -0.54, "final-state_part_in_r²SCAN_eV": 0.03}], "in_r²SCAN": {"bader_charge_without_and_with_the_hole_e": [-0.33, -0.58], "correction_for_the_hole's_images_already_included_eV": 0.0}}], "agreement_of_the_functionals": {"shifts_whose_sign_they_agree_on": 6, "shifts_whose_sign_they_disagree_on": 0, "their_mean_span": "0.16 eV, or 6% of the shifts' mean size"}, "clean_face's_top_atoms'_binding_energies_in_r²SCAN_eV": ["Ru bonded to 9 Ru, 0.0 Å deep: 279.65", "Ru bonded to 12 Ru, 2.0 Å deep: 280.16"], "structure": {"about": "In Å, with z along the outward normal. The atoms with lines are numbered, and the rest of the species and the slab's nearest atoms follow.", "cell_ang": [[10.788, 0.0, 0.0], [-5.394, 9.343, 0.0], [0.0, 0.0, 21.0]], "atoms": ["Ta1 0.00 0.00 0.00", "F2 -1.01 1.69 -0.34", "F3 -0.64 0.15 1.76", "F4 1.15 -1.33 0.64", "Ru5 -2.28 -0.86 -2.45", "Ru6 0.41 -0.88 -2.51", "F 1.48 1.24 -0.12", "F -1.80 -0.83 -0.27", "Ru -0.96 1.54 -2.48", "Ru 1.76 1.48 -2.46", "Ru -0.94 -0.07 -4.54", "Ru 0.40 -2.41 -4.58", "Ru 1.75 -0.07 -4.55", "Ru -2.29 -2.40 -4.54", "Ru -3.64 -0.08 -4.53", "Ru 1.74 -3.17 -2.50", "Ru -0.94 -3.20 -2.51", "Ru 3.11 -0.86 -2.49", "Ru -3.65 -3.19 -2.49", "Ru -5.01 -0.84 -2.49", "Ru -3.68 1.50 -2.50", "Ru -2.32 3.85 -2.50", "Ru -4.98 -5.48 -2.50"]}, "run_times": ["the ground state of a slab in VASP, in PBEsol and then RPBE and then r²SCAN (70 atoms): 1,436 s on 16 vCPUs (AMD EPYC).", "a core hole of a slab in VASP, in PBEsol and then RPBE and then r²SCAN, 6 runs (70 atoms): 1,306 to 2,470 s each on 16 vCPUs (AMD EPYC, Intel Xeon)."]}